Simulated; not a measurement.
{"formula": "Sr3Mn2IrO9", "space_group": "P-3m1", "property": "electric field gradients and quadrupole couplings", "method": {"name": "r²SCAN+U (U = 1.7 eV on Mn)", "program": "our DFT code", "known_error": "In our tests on 74 crystals, none a known magnet or with a U, 83 quadrupole couplings lay typically 10% from the measured ones, but small ones can be far off, and in four salts with nearly degenerate d orbitals Fe's Mössbauer splittings were mostly 1.6 to 3 times too large."}, "notes": ["The gradients are for atoms at rest. Vzz is the tensor's principal value of largest size. A coupling is the size of eQVzz/h, for the isotope's tabulated quadrupole moment Q (Stone, IAEA, INDC(NDS)-0833, 2021). A site's number counts its element's sites in the structure's order. The gradients are calculated with harder PAW data than usual, which can change the gradients at elements other than Ir by about a tenth.", "Spin–orbit coupling is left out, which can move the gradients at and beside Ir. In our tests it moved some heavy elements' by next to nothing, and Bi's in Bi₂Se₃ by over half.", "The gradient at Ir is less sure than the known error says. In our repeats of gradients over 0.3 × 10²¹ V/m² that passed our other checks, our DFT code's and VASP's sizes differed by over a quarter at 17 of 48 sites of Ni and 12 of 44 of Ir, against 4% of all others.", "The gradients are those of the magnetic state, whose order, uneven filling of the orbitals or slight distortion can give a site a gradient or an asymmetry that the structure's symmetry forbids. Where it makes a site's atoms differ, the largest is given. An NQR line leaves out the hyperfine field of that order, which would split it.", "The remaining notes are on the crystal's structure and ground state.", "The magnetic orders were compared without spin–orbit coupling, which is strong on Ir, and can change which is lowest.", "r²SCAN+U can choose the wrong magnetic order, or give one to a crystal that really has none."], "caution": "Some of these results are doubtful; see the notes after them.", "values": {"sites": {"Sr1": {"Vzz_1e21_V_per_m2": 2.74, "asymmetry": 0.0, "isotope": "87Sr", "quadrupole_coupling_size_MHz": 20.2, "highest_NQR_line_MHz": 3.37}, "Sr2": {"Vzz_1e21_V_per_m2": -1.12, "asymmetry": 0.0, "isotope": "87Sr", "quadrupole_coupling_size_MHz": 8.26, "highest_NQR_line_MHz": 1.38}, "Mn": {"Vzz_1e21_V_per_m2": -0.16, "asymmetry": 0.0, "isotope": "55Mn", "quadrupole_coupling_size_MHz": 1.3, "highest_NQR_line_MHz": 0.39}, "O1": {"Vzz_1e21_V_per_m2": 11.3, "asymmetry": 0.01, "isotope": "17O", "quadrupole_coupling_size_MHz": 6.99, "highest_NQR_line_MHz": 2.1}, "O2": {"Vzz_1e21_V_per_m2": 9.92, "asymmetry": 0.01, "isotope": "17O", "quadrupole_coupling_size_MHz": 6.14, "highest_NQR_line_MHz": 1.84}}}, "structure": {"cell": {"a": 5.53, "c": 6.795}, "sites": [["Sr", "1a", 0, 0, 0], ["Sr", "2d", "1/3", "2/3", 0.3253], ["Mn", "2d", "1/3", "2/3", 0.8424], ["Ir", "1b", 0, 0, 0.5], ["O", "3e", 0.5, 0, 0], ["O", "6i", 0.165, 0.835, 0.6631]], "relaxed_in": "r²SCAN+U (U = 1.7 eV on Mn)", "starting_structure": "a calculated one from the Alexandria database"}, "ground_state": {"method": "r²SCAN+U", "program": "our DFT code", "energy_above_hull_meV_per_atom": 27, "magnetic_order": "ferrimagnetic", "kind_of_order_is_decided_in_this_method": false}, "notes_on_the_results": {"notes": ["At Ir, a coarser mesh of k-points changes the gradient by 7%.", "By Löwdin's projections, Ir's d orbitals hold 6.64 electrons, and dxy + dx²−y² − (dxz + dyz)/2 − dz² is +0.01, with z along the axis of Vzz. These counts move charge from anions to cations, so they compare only between sites with like neighbours, and to about 0.03 electron. A positive imbalance makes Vzz more positive, but uneven p orbitals, which aren't counted, often outweigh it.", "At Sr1, Sr2, Mn, O1 and O2, a coarser mesh of k-points may change the gradient by up to a quarter, or by 0.04 × 10²¹ V/m² where it is small.", "The remaining notes are on the crystal's structure and ground state.", "The Mn and Ir ions lie on a symmetry axis and, by a rough count from the net moment, may have their d level partly filled, and only parallel spins, which gained nothing by it, were started from a Jahn–Teller distortion that alternates from ion to ion. So r²SCAN+U could have missed a gap that needs such a distortion, or an order of the orbitals or charges.", "The electrons with a U may settle in several states, and this is the lowest that a search found in this cell.", "The crystal comes out as a metal with its U, which suits insulators: a U favours moments, and an order of charges or orbitals that would open a gap can be missed."]}, "run_times": {"this_property": ["Our DFT code, r²SCAN+U single point with electric field gradients, 2 runs (15 atoms, spin-polarised, 800 eV cutoff): 49 s (486 k-points) and 1.8 min (1,152 k-points) on 16 vCPUs (AMD EPYC).", "Our DFT code, r²SCAN+U single point (15 atoms, 486 k-points, spin-polarised): 34 s on 16 vCPUs (AMD EPYC).", "Together these used 51 vCPU-minutes."]}}